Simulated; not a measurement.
{"formula": "Au8GaSi2", "space_group": "C2/m", "property": "electric field gradients and quadrupole couplings", "method": {"name": "r²SCAN", "program": "dft", "known_error": "These runs use's own PAW data, which differ from the ground state's."}, "notes": ["The gradients are for atoms at rest. Vzz is the tensor's principal value of largest size. A coupling is the size of eQVzz/h, for the isotope's tabulated quadrupole moment Q (Stone, IAEA, INDC(NDS)-0833, 2021). A site's number counts its element's sites in the structure's order.", "Spin–orbit coupling is left out, which can move the gradients at and beside Au. In our tests it moved some heavy elements' by next to nothing, and Bi's in Bi₂Se₃ by over half."], "caution": "Some of these results are doubtful; see the notes after them.", "structure": {"cell": {"a": 17.537, "b": 3.51, "c": 6.409, "beta": 95.97}, "sites": [["Au", "4i", 0.0658, 0, 0.6539], ["Au", "4i", 0.1568, 0, 1.0456], ["Au", "4i", 0.3072, 0, 0.2961], ["Au", "4i", 0.4385, 0, 0.7086], ["Ga", "2a", 0, 0, 0], ["Si", "4i", 0.294, 0, 0.6839]], "relaxed_in": "r²SCAN", "starting_structure": "a calculated one from the Alexandria database"}, "values": {"sites": {"Au1": {"Vzz_1e21_V_per_m2": -13.5, "asymmetry": 0.11, "Vzz_axis": "towards a neighbouring Au", "isotope": "197Au", "quadrupole_coupling_size_MHz": 179, "highest_NQR_line_MHz": 89.6}, "Au2": {"Vzz_1e21_V_per_m2": -17.5, "asymmetry": 0.17, "Vzz_axis": "at 44° to its shortest bond (to Si)", "isotope": "197Au", "quadrupole_coupling_size_MHz": 231, "highest_NQR_line_MHz": 116}, "Au3": {"Vzz_1e21_V_per_m2": 5.22, "asymmetry": 0.94, "Vzz_axis": "along b", "isotope": "197Au", "quadrupole_coupling_size_MHz": 69.0, "highest_NQR_line_MHz": 39.2}, "Au4": {"Vzz_1e21_V_per_m2": -7.27, "asymmetry": 0.06, "Vzz_axis": "towards a neighbouring Si", "isotope": "197Au", "quadrupole_coupling_size_MHz": 96.1, "highest_NQR_line_MHz": 48.1}, "Ga": {"Vzz_1e21_V_per_m2": -5.56, "asymmetry": 0.68, "isotope": "69Ga", "quadrupole_coupling_size_MHz": 23.0, "highest_NQR_line_MHz": 12.3}, "Si": {"Vzz_1e21_V_per_m2": -1.46, "asymmetry": 0.49}}}, "ground_state": {"method": "r²SCAN", "program": "dft", "energy_above_hull_meV_per_atom": 47, "magnetic_order": "none"}, "notes_on_the_results": {"notes": ["At Au4, a coarser mesh of k-points changes the gradient by 7%.", "By Löwdin's projections in the DFT code, Au1's d orbitals hold 9.71 electrons, and dxy + dx²−y² − (dxz + dyz)/2 − dz² is +0.01, with z along the axis of Vzz; Au2's d orbitals hold 9.65 electrons, and dxy + dx²−y² − (dxz + dyz)/2 − dz² is +0.04, with z along the axis of Vzz; Au4's d orbitals hold 9.67 electrons, and dxy + dx²−y² − (dxz + dyz)/2 − dz² is +0.04, with z along the axis of Vzz. These counts move charge from anions to cations, so they compare only between sites with like neighbours, and to about 0.03 electron. A positive imbalance makes Vzz more positive, but uneven p orbitals, which aren't counted, often outweigh it.", "The gradient at Au1, Au2, Au3 and Au4 is less sure than the known error says. Those of linear gold(I) were 11 to 38% too small, and those of square-planar gold(III) up to 1.9 mm/s off, most of all where the measured one is near zero.", "At Ga and Si, a coarser mesh of k-points may change the gradient by up to a quarter, or by 0.04 × 10²¹ V/m² where it is small.", "Where the asymmetry is near 1, Vzz's sign and axis say little.", "The remaining notes are on the crystal's structure and ground state.", "The crystal's relaxation moved far from the starting structure."]}, "run_times": {"this_property": ["r²SCAN single point with electric field gradients (11 atoms, 972 k-points): 48 s on 16 vCPUs (Intel Xeon).", "r²SCAN single point with electric field gradients on a coarser k-mesh as a check (11 atoms, 480 k-points): 70 s on 4 vCPUs (Intel Xeon).", "r²SCAN single point (11 atoms, 480 k-points): 19 s on 16 vCPUs (AMD EPYC).", "Together these used 23 vCPU-minutes."]}}